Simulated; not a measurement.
{"material": "an amorphous solid of 25.0% Ag, 25.0% Sb, 50.0% Te by atoms", "nominal_atomic_percent": {"Ag": 25.0, "Sb": 25.0, "Te": 50.0}, "how_its_cells_were_made": "The learned potential PET-MAD-S 1.6 cooled 6 melts of about 100 atoms (starting temperature 1000 to 1200 K) at 7.8 to 9.1 K/ps, under 1 GPa and with its pressure corrected to DFT's, to 45% of their starting temperature, and then to 300 K in a few ps. VASP, in r²SCAN+rVV10 without spin, then relaxed each glass's atoms and volume at 0 K. The melts were cooled under a load, which was chosen to bring six trial glasses near their measured densities. So fast a quench leaves more disorder than a real glass has, and the composition may really crystallise or unmix.", "cell": "Number 6 of 6. One cell's values scatter about the glass's.", "atoms_in_the_cell": {"Ag": 25, "Sb": 25, "Te": 50}, "structure": {"method": "A learned potential's quench, last relaxed in r²SCAN+rVV10 by our DFT code.", "cubic_cell_side_angstrom": 14.454, "positions_angstrom": {"Ag": [[13.54, 6.87, 5.07], [11.84, 13.25, 4.93], [8.92, 14.01, 12.36], [7.53, 4.07, 8.06], [12.8, 7.88, 11.79], [1.32, 2.04, 0.71], [6.44, 3.51, 13.45], [5.89, 5.5, 9.98], [12.7, 8.7, 7.21], [11.8, 12.59, 9.33], [11.33, 11.75, 13.95], [2.97, 14.27, 14.32], [10.82, 6.9, 5.94], [13.74, 9.3, 3.39], [1.38, 4.36, 10.72], [7.54, 8.76, 7.33], [10.39, 7.28, 10.04], [2.2, 7.33, 13.84], [10.24, 8.04, 1.97], [13.41, 0.68, 8.54], [8.6, 7.9, 4.42], [4.83, 12.15, 0.38], [6.8, 0.78, 2.17], [10.06, 11.28, 11.34], [13.24, 10.95, 11.71]], "Sb": [[4.48, 5.73, 5.49], [5.48, 11.33, 10.71], [7.14, 11.39, 4.84], [9.76, 1.02, 8.17], [14.39, 11.98, 14.28], [4.71, 8.45, 10.76], [9.35, 1.78, 0.16], [7.41, 12.59, 14.11], [2.55, 13.92, 5.67], [9.29, 11.45, 1.54], [14.43, 12.5, 5.93], [2.31, 13.82, 11.11], [0.93, 9.3, 9.47], [6.32, 7.12, 14.18], [6.37, 13.17, 7.09], [5.21, 6.13, 2.32], [0.05, 2.73, 4.57], [10.8, 1.35, 2.7], [9.73, 3.41, 4.54], [4.09, 2.18, 8.29], [13.87, 5.72, 1.53], [10.32, 3.35, 10.7], [3.47, 3.77, 2.13], [12.94, 4.28, 7.6], [5.06, 13.71, 12.32]], "Te": [[1.49, 1.64, 7.25], [4.44, 2.98, 4.7], [12.5, 5.24, 13.18], [7.41, 7.83, 9.91], [2.91, 7.88, 2.05], [12.63, 12.94, 1.85], [3.93, 12.48, 8.32], [11.39, 10.8, 3.76], [3.44, 8.64, 8.29], [12.29, 1.33, 5.84], [7.37, 3.62, 2.93], [1.37, 5.89, 3.74], [7.6, 0.26, 9.99], [11.74, 9.57, 9.74], [0.63, 9.77, 5.71], [4.41, 9.25, 14.24], [7.3, 3.07, 10.73], [4.66, 5.49, 12.6], [1.27, 0.56, 3.26], [7.83, 11.63, 9.02], [13.24, 2.87, 1.89], [10.15, 9.57, 6.16], [13.42, 3.01, 10.07], [1.11, 4.63, 13.87], [0.04, 6.55, 7.7], [9.8, 5.7, 12.23], [4.87, 1.76, 0.52], [3.29, 2.34, 10.96], [10.33, 5.24, 8.08], [7.77, 10.27, 12.53], [8.71, 13.71, 3.32], [11.43, 6.05, 3.4], [11.61, 13.65, 11.93], [7.21, 6.1, 6.1], [11.72, 2.28, 13.08], [5.21, 12.77, 3.27], [3.36, 10.9, 4.48], [8.61, 4.5, 0.57], [2.24, 11.97, 1.42], [11.63, 8.94, 14.13], [0.45, 0.26, 13.14], [14.24, 8.9, 0.75], [10.11, 12.87, 7.19], [7.71, 9.16, 2.12], [3.76, 5.05, 8.28], [7.88, 1.88, 6.22], [1.77, 10.85, 11.73], [0.98, 7.1, 11.32], [0.03, 12.6, 8.72], [5.39, 9.17, 5.41]]}}, "density": {"method": "The volume that VASP's r²SCAN+rVV10 gave after the learned potential's quench.", "known_error": "It was about 4% under the measured density in 32 chalcogenide glasses and films.", "g_per_cm3": 6.66}, "thermal_conductivity": {"method": "Calculated by the harmonic theory of Allen and Feldman, in r²SCAN+rVV10 without spin, by our plane-wave PAW DFT code. That relaxed the cell's atoms again at its volume, to 0.003 eV/Å, and found its force constants by perturbation theory, at 420 eV and Γ. They were interpolated to 4×4×4 wavevectors. The long-ranged forces of the Born charges are left out in this cell, where the filled and empty levels at that k-point, which may be a defect's, lie within 0.5 eV, and the levels there are smeared by 0.05 eV. A mode's diffusivity sums its couplings to the others by the heat flux, and we gave that sum's delta function a Gaussian's standard deviation of 0.27 meV, which is four spacings of the lower half of the modes. The modes have Bose–Einstein statistics, and the structure is frozen at every temperature. Anharmonicity, the long free paths of sound waves, any electrons' heat and a film's interfaces are left out.", "known_error": "It usually reads low, and it failed its check on changes. For about 35 chalcogenide glasses and films at room temperature, it gave a median of about 0.75 of the measured value, and 0.6 to 1.15 for eight in ten. Most bulk selenides read about 0.7, as did Ge₂Sb₂Te₅, the best-measured film, while one laboratory's films and two Te-rich glasses mostly read high. It followed the changes among bulk Ge–Ga–Se glasses, but among like tellurides it did worse than assuming none. Other temperatures are unchecked, and many such glasses soften or crystallise below 600 K.", "at_300_k_w_per_m_k": 0.176, "along_x_y_and_z_at_300_k_w_per_m_k": [0.174, 0.172, 0.183], "by_temperature_w_per_m_k": {"100 K": 0.165, "150 K": 0.172, "200 K": 0.174, "250 K": 0.176, "300 K": 0.176, "400 K": 0.177, "500 K": 0.178, "600 K": 0.178}}, "run_times": ["r²SCAN+rVV10 relaxation, perturbation theory and Allen–Feldman sums in our DFT code (100 atoms): 4,191 s on 16 vCPUs (AMD EPYC)."]}